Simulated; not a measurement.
{"formula": "Sm2Ru3Si5", "space_group": "P4/mnc", "property": "electric field gradients and quadrupole couplings", "method": {"name": "r²SCAN", "program": "our DFT code", "known_error": "In our tests on 74 crystals, 83 quadrupole couplings of various elements lay typically 10% from the measured ones, and within 25% four times in five, though small ones can be far off."}, "notes": ["The gradients are for atoms at rest. Vzz is the tensor's principal value of largest size. A coupling is the size of eQVzz/h, for the isotope's tabulated quadrupole moment Q (Stone, IAEA, INDC(NDS)-0833, 2021). A site's number counts its element's sites in the structure's order.", "In our tests on five metals of lanthanides with 4f in the core, each relaxed in both codes, our DFT code's and VASP's gradients at atoms other than the lanthanide and Pt differed by up to a quarter, and small ones and their asymmetries by more.", "Any hyperfine field from the 4f moments of Sm is left out.", "The remaining notes are on the crystal's structure and ground state.", "Sm is calculated as trivalent, with its 4f electrons held in the core, so their moment and levels are left out. Its PAW file is pslibrary's, regenerated with an added f projector that was set by agreement with VASP."], "caution": "Some of these results are doubtful; see the notes after them.", "structure": {"cell": {"a": 10.748, "c": 5.703}, "sites": [["Sm", "8h", 0.0721, 0.2346, 0], ["Ru", "4d", 0, 0.5, 0.25], ["Ru", "8h", 0.3535, 0.6247, 0], ["Si", "4e", 0, 0, 0.2714], ["Si", "8g", 0.1725, 0.6725, 0.25], ["Si", "8h", 0.179, 0.4783, 0]], "relaxed_in": "r²SCAN", "starting_structure": "a calculated one from the Materials Project"}, "values": {"sites": {"Sm": {"Vzz_1e21_V_per_m2": null}, "Ru1": {"Vzz_1e21_V_per_m2": 2.64, "asymmetry": 0.5, "Vzz_axis": "at right angles to c (towards a neighbouring Si)", "isotope": "101Ru", "quadrupole_coupling_size_MHz": 29.4, "highest_NQR_line_MHz": 8.44}, "Ru2": {"Vzz_1e21_V_per_m2": -1.77, "asymmetry": 0.0, "Vzz_axis": "at right angles to c (towards a neighbouring Si)", "isotope": "101Ru", "quadrupole_coupling_size_MHz": 19.7, "highest_NQR_line_MHz": 5.9}, "Si1": {"Vzz_1e21_V_per_m2": 3.72, "asymmetry": 0.0}, "Si2": {"Vzz_1e21_V_per_m2": 4.45, "asymmetry": 0.36}, "Si3": {"Vzz_1e21_V_per_m2": -4.63, "asymmetry": 0.32}}}, "ground_state": {"method": "r²SCAN", "program": "our DFT code", "energy_above_hull_meV_per_atom": 0, "magnetic_order_without_4f_moments": "none"}, "notes_on_the_results": {"notes": ["In 10²¹ V/m², Vzz comes out as +8.2 (asymmetry 0.29) at Sm. That isn't given as a value, since the 4f electrons are frozen as a round shell, which leaves out their own gradient.", "By Löwdin's projections, Ru1's d orbitals hold 7.50 electrons, and dxy + dx²−y² − (dxz + dyz)/2 − dz² is +0.06, with z along the axis of Vzz; Ru2's d orbitals hold 7.52 electrons, and dxy + dx²−y² − (dxz + dyz)/2 − dz² is +0.04, with z along the axis of Vzz. These counts move charge from anions to cations, so they compare only between sites with like neighbours, and to about 0.03 electron. A positive imbalance makes Vzz more positive, but uneven p orbitals, which aren't counted, often outweigh it.", "At Si1, Si2 and Si3, a coarser mesh of k-points may change the gradient by up to a quarter, or by 0.04 × 10²¹ V/m² where it is small.", "The remaining notes are on the crystal's structure and ground state.", "Learned potentials relaxed some other structures of this formula and put them higher, and DFT didn't calculate them, so one may still be lower."]}, "run_times": {"this_property": ["Our DFT code, r²SCAN single point with electric field gradients, 2 runs (40 atoms): 25 s (80 k-points) and 26 s (160 k-points) on 16 vCPUs.", "Our DFT code, r²SCAN single point (40 atoms, 160 k-points): 25 s on 16 vCPUs (AMD EPYC).", "Together these used 20 vCPU-minutes."]}}